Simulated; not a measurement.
{"formula": "Y2Rh5B4", "space_group": "Fmmm", "property": "optical response and colour of a metal", "method": {"name": "r²SCAN", "program": "dft", "known_error": "In our tests on 21 metals, its reflectance near 633 nm missed the measured one by 4 percentage points in the median, but by 19 to 28 in copper, TiN and AuAl₂, and in an earlier test by 38 in VN."}, "notes": ["The spectrum is that of independent particles, without local fields or spin–orbit coupling. The free electrons' damping isn't calculated, but taken as 0.1 eV. The transitions between bands are smeared by 0.1 eV, and their lifetimes, which would smooth peaks and dips, are left out.", "A reflectance is a flat surface's at normal incidence, and the colour is that of its mirror reflection in daylight. They and ε are means over polarisations. The film is free-standing and has that mean ε, and the sunlight is AM1.5G. The sphere is far smaller than the wavelength, and a value for a range is a mean over photon energy.", "The lowest plasmon is taken as the first energy at which ε₁ rises through zero with an ε₂ under 2, or under 5 if that zero is sharp. The strongest peak of energy loss can lie far higher. Over 8 eV ε₁ often grazes zero, so the plasmon can be many eV wide, and another zero could have counted. Its energy hasn't been tested against measurement."], "structure": {"cell": {"a": 5.428, "b": 9.681, "c": 11.293}, "sites": [["Y", "8i", 0, 0, 0.3576], ["Rh", "4a", 0, 0, 0], ["Rh", "8e", 0.25, 0.25, 0], ["Rh", "8f", 0.25, 0.25, 0.25], ["B", "16m", 0, 0.1562, 0.1328]], "relaxed_in": "r²SCAN", "starting_structure": "a calculated one from the Open Quantum Materials Database"}, "values": {"unscreened_plasma_energy_of_free_electrons_eV": 3.02, "least_unscreened_plasma_energy_over_polarisations_eV": 2.48, "polarisation_of_plasmon_and_onset": "along b", "lowest_plasmon_eV": 13.53, "interband_onset_eV": null, "reflectance_percent": {"450 nm": 43, "550 nm": 53, "633 nm": 56, "650 nm": 57}, "permittivity_at_633_nm": {"ε1": -1.0, "ε2": 21}, "interband_ε2": {"0.5 eV": 29, "0.75 eV": 33, "1 eV": 32, "1.25 eV": 31, "1.5 eV": 27, "2 eV": 20, "3 eV": 9.8, "5 eV": 8.6}, "plasmonic_quality_−ε1/ε2_at_633_nm": 0.05, "colour_CIELAB": {"L*": 78, "a*": -2, "b*": 9, "C*": 10}, "sunlight_absorbed_by_an_opaque_piece_percent": 46, "daylight_through_a_10_nm_film_percent": 25, "width_of_hyperbolic_range_eV": 0.0, "absorption_of_a_small_sphere_in_water_um2_per_um3": {"400 to 700 nm": 18, "700 to 1350 nm": 4.4}, "mean_interband_ε2_from_800_to_2500_nm": 31}, "ground_state": {"method": "r²SCAN", "program": "dft", "energy_above_hull_meV_per_atom": 0, "magnetic_order": "none"}, "notes_on_the_results": {"notes": ["The free electrons' plasma energy is 3.02 eV (2.5 along a, 3.5 along b and 3.0 along c). The plasmon is given for light polarised along b, where the crystal conducts best. That polarisation's ε₁ first rises through zero at 0.45 eV, but with an ε₂ of 36 that is too damped to count as a plasmon. The lowest zero that is sharp, or has little loss, is the plasmon at 13.53 eV.", "Up to 8 eV, the mean ε₂ of the transitions between bands has a local peak of 33 at 0.7 eV. For light polarised along b, the ε₂ of the transitions between bands is already over 1 at 0.3 eV, the lowest energy that is looked at, so no onset is given. A clear window, in which it stays under 1 just above the plasmon, is looked for only where the plasmon lies under 5 eV.", "At 633 nm, by axis, ε is 4.4 + 19i along a, −5.3 + 17i along b and −2.2 + 28i along c. Depending on the polarisation, it reflects 50% along a, 58% along b and 60% along c, a contrast of 10 points.", "The absorption of a small sphere of it in water has no strong, clear peak between 0.5 and 5 eV, but rises to 46 μm² per μm³ by 5 eV. The sphere's plasmon needs ε₁ near −3.5 and a small ε₂.", "From 6.13 eV to 8 eV, the highest that is looked at, ε₁ is negative for one polarisation and positive for another, and that is the widest of several such stretches. But to count as hyperbolic it has to be larger in size than ε₂ in both, and no such range is 0.05 eV wide. Within that stretch it comes nearest at 7.70 eV, where ε is 1.1 + 5.8i along a, −0.66 + 7.3i along b and −1.1 + 5.9i along c."]}, "run_times": {"this_property": ["r²SCAN single point with independent-particle optics (11 atoms, 8×8×8 k-mesh, 144 bands, k·p interpolation between the k-points): 2.6 min on 4 vCPUs (AMD EPYC)."]}}